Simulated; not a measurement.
{"formula": "MoNiAs", "space_group": "Pnma", "property": "magnetic ground state among collinear orders", "method": {"name": "r²SCAN", "program": "dft", "known_error": "On metals with no moment on V to Ni or in an f shell in our tests, it told rightly whether a magnet has a net moment or is an antiferromagnet in 4 of 7, gave moments to 7 of 18 that have no magnetic order, and made weak magnets' moments several times too large. Its competing phases and elements may have used any of our builds. Put on one zero, their energies agreed within 0.13 meV per atom in nine of ten, but about one magnetic run in fifty ended in another state."}, "notes": ["The moments are spins alone, and a site's is that within a sphere whose radius is about 0.4 of its atom's shortest bond.", "The polarisation is averaged over about 0.1 eV.", "r²SCAN can give a metal moments that are too large, or that the real one lacks, and can choose the wrong order."], "caution": "Some of these results are doubtful; see the notes after them.", "values": {"magnetic_order": "ferromagnetic", "kind_of_order_is_decided_in_this_method": true, "net_moment_μB_per_formula_unit": 0.83, "magnetisation_T": 0.24, "site_moments_μB": {"Mo": 0.61, "Ni": 0.08}, "spin_polarisation_at_fermi_level_percent": 8, "list_of_orders": [{"order": "parallel spins", "energy_meV_per_magnetic_atom": 0}, {"order": "spins opposed in none of the Mo–Mo pairs at 3.12 Å, all at 3.18 Å and none at 5.03 Å", "energy_meV_per_magnetic_atom": 4.5}, {"order": "spins opposed in none of the Mo–Mo pairs at 3.12 Å, half at 3.18 Å and none at 5.03 Å", "energy_meV_per_magnetic_atom": 9.1}, {"order": "spins opposed in none of the Mo–Mo pairs at 3.12 Å, half at 3.18 Å and all at 5.03 Å", "energy_meV_per_magnetic_atom": 18.4}, {"order": "spins opposed in all of the Mo–Mo pairs at 3.12 Å, none at 3.18 Å and all at 5.03 Å (0.3 μB on Mo)", "energy_meV_per_magnetic_atom": 30}]}, "structure": {"cell": {"a": 5.96, "b": 3.821, "c": 7.093}, "sites": [["Mo", "4c", 0.02, 0.25, 0.1727], ["Ni", "4c", 0.151, 0.25, 0.5677], ["As", "4c", 0.2684, 0.25, 0.8804]], "relaxed_in": "r²SCAN", "starting_structure": "a calculated one from the Alexandria database"}, "ground_state": {"method": "r²SCAN", "program": "dft", "energy_above_hull_meV_per_atom": 81}, "notes_on_the_results": {"notes": ["By their coarse meshes of k-points, the list's energies can be several meV off.", "Another structure of this formula, one built by analogy with a form of CrNiAs, in space group P-62m, lies 34 meV per atom below the crystal.", "This is the lowest state found from 15 collinear starts. The list's distances and energies, per Mo, are from rougher runs with fewer k-points, on the structure relaxed from parallel spins. With the two compared states relaxed and with the full k-points, the best other state lies 5.2 meV per Mo higher. The list leaves out further states, from +31 up."]}}